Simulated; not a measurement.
{"formula": "Hg2GeO4", "space_group": "Fddd", "property": "point defect", "of": {"defect": "Sb on Ge's site"}, "method": {"name": "HSE06 supercell at one k-point, with the atoms held where r²SCAN+rVV10 left them after a search in PBEsol, and corrected for its size", "program": "VASP 6.6.1, with our DFT code for the band gap and the permittivities, and pydefect 0.10.1 for the correction"}, "notes": ["Charges from +1 to −1 were calculated, in a supercell of 56 atoms whose images lie 10.2 Å apart. There, at one mean-value k-point, away from Γ, VASP relaxed eleven defect structures with PBEsol, and then, with r²SCAN+rVV10, the best at each charge that the defect held. A relaxation stops, often at its first step in the second functional, once it is predicted to gain under 4 meV more in the first or 8 meV in the second, and that gain is counted. One that runs out of steps may have up to 50 meV left. The size correction (after Kumagai and Oba) uses a static permittivity of 8.8 to 14.6 by axis.", "Only the nearest neighbours are listed, so longer bonds may be left out.", "A shallow level's depth isn't the hybrid's own, since the model takes its mass and permittivity from the study in r²SCAN.", "The remaining notes are on the crystal's structure and ground state.", "The gap in r²SCAN+rVV10 is typically 20 to 30% too narrow, by our tests."], "caution": "The crystal's structure or ground state is in some doubt; see the notes after the results.", "structure": {"origin_choice": 2, "cell": {"a": 6.639, "b": 10.483, "c": 11.529}, "sites": [["Hg", "16f", 0.125, 0.4512, 0.125], ["Ge", "8a", 0.125, 0.125, 0.125], ["O", "32h", 0.0187, 0.268, 0.4584]], "relaxed_in": "r²SCAN+rVV10", "starting_structure": "a measured one from the Crystallography Open Database"}, "values": {"host_band_gap_eV": 2.29, "stable_charges": [1, 0], "transition_levels": [{"charges": "+1/0", "above_valence_band_eV": 2.24, "below_conduction_band_eV": 0.04, "kind": "shallow donor"}]}, "ground_state": {"method": "r²SCAN+rVV10", "program": "our DFT code", "energy_above_hull_meV_per_atom": 18, "magnetic_order": "none"}, "notes_on_the_results": {"notes": ["VASP then ran HSE06 on two of the defect's structures and on the perfect cell, with the atoms held. Those are the states that were stable in r²SCAN or might become so, and the hybrid hasn't tested any other charge. The valence-band top is the perfect cell's highest level, moved by r²SCAN's step from its k-point to the true top, and the gap of 2.3 eV is HSE06's by our DFT code. These values leave out spin–orbit coupling, which hardly changes the ground state's gap.", "As the Fermi level rises through the gap, the defect's charge goes from +1 to 0. (+1/0) is shallow: no deeper state of its electron was found, and a hydrogen-like model with a calculated band mass of 0.4 free-electron masses binds it by roughly 0.045 eV. No negative state was found to be stable in the gap.", "Counting from the valence-band top, the study from r²SCAN+rVV10's energies, in the same gap, has (+1/0) shallow, about 0.045 eV from the conduction-band bottom by a hydrogen-like model.", "At a charge of +1, it has 4 O at 1.89 Å, where Ge had 4 O at 1.76 Å.", "The remaining notes are on the crystal's structure and ground state.", "Learned potentials relaxed some other structures of this formula and put them higher, and DFT didn't calculate them, so one may still be lower."], "on_the_method": {"known_error": "Twenty donors' levels were 0.13 eV from measured ones on average, but the eight deeper than 0.1 eV were 0.3 off and the worst 1.2."}}, "run_times": {"this_property": ["Our DFT code, r²SCAN single point, 2 runs (14 atoms): 8 s (45 k-points) and 15 s (6×6×6 k-mesh) on 4 vCPUs (AMD EPYC).", "Our DFT code, r²SCAN single point with band energies, 3 runs (14 atoms): from 8 s (45 k-points, bands at 12 k-points) to 14 s (45 k-points, bands at 58 k-points) on 4 vCPUs (AMD EPYC), summing to 33 s.", "Our DFT code, HSE06 single point with band energies (14 atoms, 105 k-points, bands at 3 k-points): 2.0 min on 16 vCPUs (AMD EPYC).", "Our DFT code, r²SCAN DFPT Γ-point phonons, permittivity and Born charges with their ground state (14 atoms, 5×5×5 k-mesh, further k-points of its own for the field's response): 86 s on 16 vCPUs (AMD EPYC).", "pydefect, finite-size charge corrections, 12 runs: 1 to 3 s each on 4 vCPUs, summing to 23 s.", "Its runs, timed or not, include those on the perfect crystal, and the semilocal search for the defect's structures."]}}